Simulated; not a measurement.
{"formula": "ZrOS", "space_group": "P2_13", "property": "vacancy", "of": {"defect": "S vacancy", "charge": 0}, "method": {"name": "r²SCAN supercell, relaxed in a fixed cell", "program": "dft", "known_error": "In 25 pure metals the vacancy's energy was 0.3 eV from the measured one on average and up to 1.1 eV off, and five vacancies other than O's in compounds with a gap were 0.2 to 1.1 eV too low; no alloy or metallic compound was checked, and of magnetic compounds only two oxides, whose O vacancies were 0.3 and 0.9 eV too high."}, "notes": ["It is in a supercell of 96 atoms that repeats every 11.4 Å.", "In the compound the chemical potential of S is at most its element's, and wherever it is lower, the vacancy costs less by as much.", "Only the neutral defect was calculated, though in a crystal with a gap a charged one may cost less.", "The remaining notes are on the crystal's structure and ground state.", "The gap in r²SCAN is typically 20 to 30% too narrow, by our tests."], "values": {"formation_energy_with_its_atom_put_in_its_element_eV": 3.94, "the_same_with_no_atom_moved_eV": 4.03, "element_as": "orthorhombic S₈ (space group Fddd)", "change_of_net_moment_muB": 0.0}, "structure": {"cell": {"a": 5.723}, "sites": [["Zr", "4a", 0.3213, 0.3213, 0.3213], ["O", "4a", 0.905, 0.905, 0.905], ["S", "4a", 0.5821, 0.5821, 0.5821]], "relaxed_in": "r²SCAN", "starting_structure": "a measured one from the Crystallography Open Database"}, "ground_state": {"method": "r²SCAN", "program": "dft", "energy_above_hull_meV_per_atom": 0, "magnetic_order": "none"}, "notes_on_the_results": {"notes": ["Relaxing moves the nearest atoms: 4 Zr by 0.01 Å outwards on average; 3 O by 0.05 Å inwards.", "The crystal's gap in r²SCAN is 2.85 eV, and the vacancy leaves 2.0 electrons in it, about 1.9 eV above the valence band.", "A learned potential (PET-OMat) gave DFT its first guess, and found no other low minimum by pushing the atoms around this vacancy.", "The remaining notes are on the crystal's structure and ground state.", "An estimate puts this formula's other structure higher. It rests on a stored DFT result in the DFT code's r²SCAN+rVV10, shifted by a fit to the scale of the DFT code's r²SCAN. Only the shift depends on a structure that a learned potential relaxed."]}, "run_times": {"this_property": ["The learned potential PET-OMat, relaxations of a supercell with a vacancy (95 atoms, 1 defect position): 56 s on 16 vCPUs (AMD EPYC).", "r²SCAN relaxation in a fixed cell, 2 runs (4 k-points): 19 s (96 atoms, 4 steps) and 26 s (95 atoms, 5 steps) on 16 vCPUs (AMD EPYC).", "r²SCAN single point, 4 runs (95 atoms): from 11 s (4 k-points) to 37 s (3×3×3 k-mesh) on 16 vCPUs (AMD EPYC), summing to 1.7 min.", "r²SCAN single point, 2 runs (12 atoms): 5 s (32 k-points) and 9 s (6×6×6 k-mesh) on 4 vCPUs (AMD EPYC).", "Together these used 55 vCPU-minutes.", "Its runs, timed or not, include those on the perfect crystal, but not any shared ones behind its element's energy."]}}